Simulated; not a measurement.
{"formula": "C5H8F4N2O", "space_group": "C2/c", "property": "spin–orbit splittings at the band edges", "method": {"name": "r²SCAN with spin–orbit coupling", "program": "dft", "known_error": "In our tests on 11 semiconductors with no atom heavier than tellurium, r²SCAN's split-off energies were typically 5% under the measured ones (in Carrier and Wei, arXiv:cond-mat/0403409), while its gaps are usually too narrow, and its spin splittings have had only one test against measurement (Sakano et al., arXiv:1205.3005)."}, "notes": ["The bands, and so the gap, were made self-consistent with spin–orbit coupling, with no atom moved.", "The crystal has an inversion, which with time reversal keeps every level twofold, so no band's spins are split.", "Coordinates of k are in the reciprocal axes of the conventional cell.", "The remaining notes are on the crystal's structure and ground state.", "In a crystal of molecules, the gap in r²SCAN+rVV10 was typically 35 to 45% narrower than by G₀W₀ in our tests."], "structure": {"cell": {"a": 9.994, "b": 10.467, "c": 6.734, "beta": 106.48}, "sites": [["C", "4e", 0, 0.1902, 0.25], ["C", "8f", 0.0094, 0.2697, 0.0651], ["C", "8f", 0.1075, 0.081, 0.3132], ["H", "8f", 0.0332, 0.2095, 0.9469], ["H", "8f", 0.0876, 0.3219, 0.5025], ["H", "8f", 0.1607, 0.0755, 0.4787], ["H", "8f", 0.1832, 0.0752, 0.2241], ["O", "4e", 0, 0.9843, 0.25], ["N", "8f", 0.1136, 0.3709, 0.1316], ["F", "8f", 0.1197, 0.4283, 0.945], ["F", "8f", 0.2442, 0.3049, 0.1934]], "relaxed_in": "r²SCAN+rVV10", "starting_structure": "a measured one from the Crystallography Open Database"}, "values": {"r²SCAN_gap_without_the_coupling_eV": 4.86, "r²SCAN_gap_with_the_coupling_eV": 4.86, "valence_top_at": "zone-boundary point k = (0, 1, 0)", "conduction_bottom_at": "near k = (0.67, 0, 0.29)", "valence_spin_splitting_meV": 0, "valence_spin_splitting_coefficient_α_eV_Å": 0, "conduction_spin_splitting_meV": 0, "conduction_spin_splitting_coefficient_α_eV_Å": 0}, "ground_state": {"method": "r²SCAN+rVV10", "program": "dft", "energy_above_hull_meV_per_atom": 716, "magnetic_order": "none"}, "notes_on_the_results": {"notes": ["Without the coupling, neither edge is a threefold level that lies clear of the other bands, so no split-off energy is given.", "The remaining notes are on the crystal's structure and ground state.", "Its volume ends 7% smaller than in the measured structure from which it began. The calculation leaves out thermal and zero-point expansion."]}, "run_times": {"this_property": ["r²SCAN single point (40 atoms, 36 k-points): 12 s on 4 vCPUs (AMD EPYC).", "r²SCAN single point (40 atoms, 120 k-points): 9 s on 16 vCPUs (AMD EPYC).", "r²SCAN single point with band energies, 2 runs (40 atoms, 36 k-points): 6 s (bands at 29 k-points) and 10 s (bands at 76 k-points) on 16 vCPUs (AMD EPYC).", "r²SCAN+SOC single point with band energies (40 atoms, 36 k-points, with a search for the band edges over many further k-points): 16 s on 16 vCPUs (AMD EPYC).", "Together these used 12 vCPU-minutes."]}}